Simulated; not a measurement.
{"formula": "Ni3TeO6", "space_group": "R3", "property": "thermal expansion", "method": {"name": "the quasi-harmonic approximation to first order (Grüneisen's relation), by finite displacements in r²SCAN+U", "program": "The DFT code for the forces and stresses, with our own scripts for the phonons and their sums", "known_error": "In our test of r²SCAN on 31 insulators without moments, mostly simple and all bonded in three dimensions, the mean coefficient near 300 K was typically 9% from the measured one, and nine in ten were within 20%, while the seven whose axes were compared, all uniaxial, were typically 1 × 10⁻⁶/K off along an axis and 4 at worst, which a crystal that expands more may exceed."}, "notes": ["The phonons are frozen waves at 2 special wavevectors, in supercells of up to 40 atoms, with the crystal pulled and pushed by up to 0.8%.", "The modes and the stiffness are kept as at 0 K, so above 300 K a real crystal's coefficient usually rises further than these do.", "The full quasi-harmonic approximation, which lets the crystal soften as it swells and here, as a simplification, takes each frequency as a straight line in the strain, tends to overshoot in insulators.", "The listed modes are at the volume of 0 K, and their Grüneisen parameters are for pressure from all sides. A single mode's is less sure than a group's, above all at a low frequency.", "Left out are defects, melting and other changes of phase, and any anharmonicity beyond the modes' shift with strain.", "The spins are held in their order of 0 K at every temperature, so the change of volume as that order is lost, as in Invar, is left out too, as is their heat capacity.", "Heat's excitation of an ion's low-lying d or f levels isn't calculated, so where such levels are unequally filled the axes can be far off.", "A mean coefficient is over the directions, and at one temperature unless a range is named. The bulk moduli are Reuss's bound. Those at 0 and 300 K are the static lattice's at those temperatures' volumes, so they have only the softening that comes from swelling. The modes are grouped by frequency, and their Grüneisen parameters are weighted by heat capacity. Those, the thermal pressures and any compliances are at the volume of 0 K with zero-point motion, and the mean coefficient is the thermal pressure over three times the modulus there.", "Wavevectors q are in the reciprocal axes of the conventional cell.", "The values leave out spin–orbit coupling.", "The remaining notes are on the crystal's structure and ground state.", "In our tests on oxides of divalent Mn or Ni, the gap in r²SCAN with a U was mostly too narrow, by up to 1.8 eV.", "r²SCAN+U can choose the wrong magnetic order, or give one to a crystal that really has none."], "values": {"mean_linear_expansion_at_300_K_1e-6_per_K": 7.5, "expansion_by_axis_at_300_K_1e-6_per_K": {"a": 7.0, "b": 7.0, "c": 8.5}, "thermal_pressure_by_axis_at_300_K_MPa_per_K": {"a": 4.0, "b": 4.0, "c": 3.9}, "compliances_at_0_K_per_TPa": {"S11 + S12": 2.9, "S13": -1.21, "S33": 4.73}, "mean_linear_expansion_by_temperature_1e-6_per_K": {"100 K": 2.7, "200 K": 5.8, "300 K": 7.5, "400 K": 8.4, "500 K": 8.9, "700 K": 9.3, "1000 K": 9.6, "1300 K": 9.7}, "mean_linear_expansion_from_300_to_1000_K_1e-6_per_K": 9.1, "fully_quasi_harmonic_expansion_at_300_K_1e-6_per_K": 7.7, "mean_gruneisen_parameter_at_300_K": 1.33, "mean_frequency_by_third_of_the_modes_cm-1": {"lowest": 178, "middle": 356, "highest": 583}, "gruneisen_parameter_by_third_of_the_modes": {"lowest": 1.4, "middle": 1.3, "highest": 1.3}, "part_of_mean_expansion_by_third_of_the_modes_1e-6_per_K": {"lowest": 3.3, "middle": 2.5, "highest": 1.8}, "thermal_pressure_at_300_K_MPa_per_K": 4.0, "zero_point_swelling_percent_of_volume": 0.78, "volume_at_300_K_Å3_per_atom": 10.55, "density_at_300_K_g_per_cm3": 6.29, "static_bulk_modulus_GPa": 181, "bulk_modulus_at_0_K_GPa": 176, "bulk_modulus_at_300_K_GPa": 173, "heat_capacity_at_constant_pressure_at_300_K_J_per_K_mol_atoms": 19.0, "specific_heat_at_300_K_J_per_g_K": 0.476, "calculated_wavevectors": [{"at": "q = (0, 0, 3/4)", "percent_of_zone": 25.0, "modes_as_cm-1_and_gruneisen_parameter": [[63, 2.2], [64, 2.0], [112, 1.3], [173, 1.49], [182, 1.68], [184, 2.03], [208, 1.3], [235, 1.71], [235, 1.66], [276, 1.13], [281, 1.1], [291, 1.11], [310, 1.07], [319, 1.28], [348, 1.18], [359, 1.19], [368, 1.37], [409, 0.87], [441, 1.46], [441, 1.51], [490, 1.15], [492, 1.41], [494, 1.39], [555, 1.23], [584, 1.33], [586, 1.31], [633, 1.46], [634, 1.46], [669, 1.04], [699, 1.17]]}, {"at": "q = (0, 1/2, 1/4)", "percent_of_zone": 75.0, "modes_as_cm-1_and_gruneisen_parameter": [[123, 0.9], [126, 0.9], [142, 0.9], [157, 1.5], [175, 1.19], [180, 1.1], [209, 1.78], [220, 1.6], [226, 1.71], [243, 1.49], [273, 1.58], [283, 1.31], [307, 1.31], [311, 1.37], [350, 1.25], [369, 0.99], [377, 1.21], [395, 1.2], [426, 1.27], [465, 1.42], [470, 1.37], [487, 1.52], [502, 1.31], [564, 1.2], [592, 1.22], [599, 1.34], [620, 1.34], [645, 1.38], [670, 1.1], [679, 1.22]]}]}, "measured": ["Measured: volume 10.37 Å³/atom (292 K, diffraction).", "Measured: volume 10.34 Å³/atom (diffraction)."], "structure": {"cell": {"a": 5.117, "c": 13.805}, "sites": [["Ni", "3a", 0, 0, 0], ["Ni", "3a", 0, 0, 0.2026], ["Ni", "3a", 0, 0, 0.4933], ["Te", "3a", 0, 0, 0.694], ["O", "9b", 0.0309, 0.6916, 0.7641], ["O", "9b", 0.0406, 0.3706, 0.2694]], "relaxed_in": "r²SCAN+U (U = 2.4 eV on Ni)", "starting_structure": "a measured one from the Crystallography Open Database"}, "ground_state": {"method": "r²SCAN+U", "program": "dft", "energy_above_hull_meV_per_atom": 0, "magnetic_order": "antiferromagnetic"}, "notes_on_the_results": {"notes": ["As a check, a set that samples the zone more coarsely (one special wavevector, in a supercell of 40 atoms) gives a mean coefficient of 7.4 × 10⁻⁶/K and a mean Grüneisen parameter of 1.30, both at 300 K. Along an axis the two sets' coefficients differ by up to 0.3 × 10⁻⁶/K. Both sets were chosen by the learned potential PET-OMat, which gives 9.2 × 10⁻⁶/K for the mean coefficient at 300 K, on a structure that the potential relaxed and DFT didn't.", "In the coarser set of wavevectors, the Grüneisen parameters of the groups of modes differ by up to 0.10, and their mean frequencies by up to 1%.", "No mode at these wavevectors has a negative Grüneisen parameter.", "In DFT the crystal has no imaginary mode at the wavevectors that were calculated for these numbers, near the volume that zero-point motion gives it. It is stable throughout the zone in the learned potential PET-OMat, on a structure that the potential relaxed and DFT didn't.", "A separate calculation of its harmonic spectrum, by frozen waves, found no imaginary mode at its own wavevectors."]}, "run_times": {"this_property": ["The learned potential PET-OMat, relaxation, and quasi-harmonic phonons in supercells (10-atom unit cell): 79 s on 4 vCPUs (AMD EPYC).", "r²SCAN+U single point (20 atoms, 108 k-points, spin-polarised): 21 s on 16 vCPUs (AMD EPYC).", "r²SCAN+U single point, 187 runs (spin-polarised): from 9 s (20 atoms, 108 k-points) to 1.9 min (40 atoms, 60 k-points) on 16 vCPUs, summing to 3.6 h.", "Together these used 58 vCPU-hours."]}}